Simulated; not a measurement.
{"formula": "Ca3SbP", "space_group": "Pnma", "property": "band gap under pressure", "method": {"name": "r²SCAN+rVV10, from cells of slightly less and more volume with the shape and atoms relaxed, at 0 K", "program": "dft", "known_error": "In our tests of r²SCAN on nine mostly stiff crystals without moments, the gap's dE/d ln V was on average 1.0 eV from the measured one and its dE/dP 7 meV per GPa, though a soft crystal's error per GPa can be many times that."}, "notes": ["The slopes leave out spin–orbit coupling, which can change them.", "The remaining notes are on the crystal's structure and ground state.", "The gap in r²SCAN+rVV10 is typically 20 to 30% too narrow, by our tests."], "caution": "Some of these results are doubtful; see the notes after them.", "values": {"gap_slope_with_pressure_meV_per_GPa": -8.4, "gap_slope_with_log_volume_eV": 0.36, "least_direct_gap_slope_with_log_volume_eV": 0.36, "hydrostatic_bulk_modulus_GPa": 42.7}, "structure": {"cell": {"a": 7.785, "b": 10.532, "c": 7.404}, "sites": [["Ca", "4c", 0.047, 0.25, 0.1109], ["Ca", "8d", 0.1965, 0.056, 0.6935], ["Sb", "4c", 0.4332, 0.25, 0.9813], ["P", "4a", 0, 0, 0]], "relaxed_in": "r²SCAN+rVV10", "starting_structure": "a calculated one from the Alexandria database"}, "ground_state": {"method": "r²SCAN+rVV10", "program": "dft", "energy_above_hull_meV_per_atom": 0, "band_gap_eV": 1.47, "band_gap_with_spin_orbit_eV": 1.4, "magnetic_order": "none"}, "notes_on_the_results": {"notes": ["With 2% less and more volume (steps of 0.02 in ln V), and the shape and atoms relaxed, the pressure changes by +0.89 and −0.82 GPa, which is a bulk modulus of 42.7 GPa. Each 1% of volume changes a by 0.25%, b by 0.37% and c by 0.38%.", "The r²SCAN+rVV10 gap changes by −7 meV when squeezed and by +7 meV when stretched, so dE/d ln V is 0.36 eV and dE/dP is −8.4 meV per GPa.", "The gap stays direct, so the least direct gap has nearly the same slope.", "A slope of under 1 eV in the volume is within the method's error, so even its sign is unsure."]}, "run_times": {"this_property": ["r²SCAN+rVV10 relaxation in a fixed cell, 6 runs (20 atoms, 72 k-points): from 9 s (1 step) to 26 s (4 steps) on 16 vCPUs (AMD EPYC), summing to 2.0 min.", "r²SCAN+rVV10 single point with band energies, 3 runs (20 atoms, 3×3×3 k-mesh, bands at 33 k-points): 13 to 14 s each on 16 vCPUs (AMD EPYC), summing to 41 s.", "Together these used 43 vCPU-minutes."]}}